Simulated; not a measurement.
{"material": "amorphous SiO₂/largely crystalline HfO₂ with an oxide layer of Ce, at 3.6×10¹⁴ cations/cm²", "family": "thinner and thicker dipole layers between amorphous silica and largely crystalline hafnia", "design": {"dopant": "Ce", "codopant": null, "share": 50, "cations": 4}, "added_cations_1e14_per_cm2": {"Ce": 3.63}, "method": "Learned potentials made this structure. NEP89 quenched the two films, and PET-MAD relaxed them, and then, with every mass set to 25 u, melted the middle of the stack at 5000 K, held it at 3200 K for 4.5 ps, cooled it to 1400 K in 9 ps and then to 100 K, and relaxed it. r²SCAN at 500 eV (PAW, Γ point, dipole correction) then relaxed it for up to 12 steps, towards 0.12 eV/Å. Atoms tagged 0 stayed where the potentials put them, and those tagged 2 moved as one body. The undoped stacks' and crystalline oxides' values were calculated beforehand in the DFT code, with the same PAW files. A threshold shift is the vacuum step of a blank, which is the same stack with a layer of HfO₂, less this stack's. The blank's layer has as many cations as this one. What HSE06 adds to the blank is taken from a blank with eight. No cell was tested for whether bonds still join the silica to the hafnia.", "check_against_measurements": "At this dose the method failed its check. With La, Al and Y, mean shifts from the blank were 0.165 V off, where predicting no shift gives 0.166, though the three came out in the measured order. From the stack with no layer, which wasn't the check's zero, they were 0.05 V off. The measured values were interpolated or scaled from other doses, and the other elements and quantities are unchecked at this one. No measured shift was compared for Ce.", "limits": "There is no silicon channel, gate metal or fixed charge, and the layer was put at the interface by hand. The potentials have no explicit long-range electrostatics. PET-MAD's energies favour large dipoles more than r²SCAN's do, so it probably exaggerates differences between layers. The slab's free faces can set its gap. The melt's height is fixed by an assumed volume for each oxide, which the added thickness mostly repeats.", "note": "This is one small glass. Its step scatters from glass to glass by 0.6 to 1.2 V, depending on the layer, so only the mean of many is a prediction. A state's shares are as the DFT code divides it among the atoms, and another division would give other shares.", "zero_of_the_shifts": "The blank only adds HfO₂ to HfO₂, which should shift nothing, yet its vacuum step lies 0.21 ± 0.05 V from that of the stack with no layer, for an unknown cause. So the zero of these shifts is unsure by about that much, and those from the blank were mostly more negative than the measured ones.", "threshold_shift_of_all_cells_V": {"mean": -0.343, "standard_error": 0.061, "cells": 125, "mean_from_the_stack_with_no_layer": -0.133}, "r2SCAN": {"vacuum_step_hafnia_less_silica_eV": -2.077, "slab_gap_eV": 1.218, "highest_filled_state_shares": {"O": 0.94, "Si": 0.0, "Hf": 0.05, "Ce": 0.01}, "lowest_empty_state_shares": {"O": 0.04, "Si": 0.0, "Hf": 0.0, "Ce": 0.95}, "threshold_shift_V": 0.122, "largest_force_left_eV_per_angstrom": 0.105, "dopants": {"Ce": {"effective_coordination_number": 5.18, "oxygen_bond_angstrom": 2.244, "share_of_its_oxygens_on_Si": 0.61, "share_of_its_oxygens_on_Hf": 0.5}}, "Si_O_Si_bridges": 38, "oxygens_on_one_Si": 20, "O_O_bonds": 0}, "structure_from_the_learned_potentials": {"cell_angstrom": [10.5, 10.5, 28.0], "elements": "O O O O O Si O Si O O O O Si O Si O Si O Si O O O O Si O Si Si Si O Si O O O Si O Si Si O Si Si O O Si O O Si O Si O O O O O O O Si Si O O O O Si O O O O O O Si O O Si O O O O Hf O Hf Hf Hf Hf O O O O O O O Hf O O O O O O Hf O Hf Hf O O O O O O Hf O O O O Hf O Hf O O O Hf O Hf O O O O Hf O O O O O Hf Hf Hf O O Hf Hf O O Hf O Hf Hf Hf Ce O Ce O O O O O Ce O O Ce", "tags": "111010001010100110011111111010010001111111010010001100111010000001000010112111222221212221211121221211112122112121212222221122122212111112112112111111111111", "positions_angstrom": [[3.93, 2.131, 9.994], [2.458, 7.792, 10.006], [4.136, 6.663, 11.738], [7.817, 4.798, 8.0], [0.018, 3.537, 12.383], [1.522, 1.25, 6.25], [5.402, 3.393, 7.743], [4.64, 0.647, 6.381], [8.911, 6.892, 12.067], [2.52, 8.545, 5.43], [4.33, 4.896, 9.706], [1.077, 5.396, 6.73], [4.263, 0.633, 9.398], [9.558, 6.74, 7.962], [8.636, 4.002, 6.844], [9.385, 0.991, 9.209], [2.569, 7.273, 11.562], [3.071, 0.876, 6.136], [10.462, 2.067, 8.603], [2.571, 8.403, 12.731], [10.478, 7.564, 18.255], [2.339, 6.764, 15.214], [2.25, 2.08, 11.997], [5.916, 2.557, 13.668], [7.876, 0.784, 11.449], [2.504, 1.313, 17.781], [8.259, 7.943, 10.991], [1.106, 8.886, 6.147], [5.868, 8.353, 18.794], [4.436, 5.568, 5.748], [0.708, 10.421, 5.687], [0.671, 2.755, 9.904], [4.964, 9.688, 5.747], [10.241, 6.297, 6.542], [1.336, 2.779, 5.644], [0.688, 1.834, 15.316], [4.748, 5.22, 11.233], [10.47, 0.894, 11.59], [3.711, 2.577, 11.552], [9.23, 0.314, 10.7], [1.563, 6.117, 12.129], [9.22, 4.89, 10.11], [2.011, 4.146, 6.276], [1.054, 0.594, 14.373], [1.316, 8.785, 7.774], [4.153, 4.334, 8.228], [3.769, 4.131, 11.977], [5.995, 3.208, 6.219], [0.04, 7.7, 5.764], [4.352, 5.691, 7.369], [7.958, 8.17, 17.422], [4.006, 4.39, 16.804], [7.597, 3.036, 6.113], [9.241, 5.176, 5.875], [2.905, 10.272, 9.232], [0.703, 2.349, 11.494], [5.23, 4.33, 15.775], [9.753, 3.099, 7.585], [6.256, 1.085, 14.226], [5.626, 4.54, 5.354], [3.855, 8.33, 7.668], [4.02, 8.399, 6.039], [4.667, 7.1, 5.302], [5.421, 1.825, 5.615], [1.115, 1.322, 7.795], [5.135, 10.377, 10.492], [2.792, 3.655, 7.63], [5.012, 0.698, 7.965], [2.661, 8.774, 8.691], [3.067, 4.83, 5.234], [6.974, 8.607, 11.67], [8.626, 5.834, 8.93], [4.016, 7.514, 17.385], [5.837, 3.031, 18.906], [2.238, 1.956, 22.764], [6.289, 5.038, 11.609], [6.138, 7.061, 17.243], [2.318, 8.285, 19.092], [7.488, 8.353, 22.337], [2.236, 5.767, 21.242], [0.487, 8.354, 22.34], [0.488, 3.103, 22.339], [7.488, 6.88, 20.949], [7.324, 3.375, 13.705], [0.487, 9.605, 20.755], [1.394, 9.008, 16.816], [0.488, 1.632, 20.95], [5.738, 7.208, 22.763], [0.488, 4.355, 20.757], [9.383, 6.896, 16.715], [9.235, 9.647, 22.711], [5.316, 9.395, 13.578], [2.545, 2.785, 18.467], [9.132, 3.386, 17.63], [9.236, 1.956, 22.763], [9.587, 2.046, 15.301], [3.988, 8.353, 22.341], [7.486, 1.631, 20.949], [6.228, 10.361, 12.082], [5.736, 5.767, 21.241], [3.433, 9.365, 15.139], [2.162, 0.316, 19.055], [5.782, 5.593, 18.873], [10.095, 7.72, 15.089], [2.237, 7.207, 22.766], [9.281, 10.46, 18.993], [5.736, 0.518, 21.239], [9.237, 7.206, 22.765], [5.611, 0.235, 19.239], [2.185, 5.45, 18.971], [3.985, 4.353, 20.758], [2.083, 6.989, 17.465], [7.487, 9.604, 20.754], [4.08, 9.301, 18.681], [3.985, 9.603, 20.756], [9.375, 5.017, 14.571], [2.235, 9.648, 22.714], [2.236, 0.518, 21.24], [0.487, 6.881, 20.95], [9.237, 0.518, 21.238], [5.737, 1.957, 22.764], [5.736, 4.399, 22.716], [4.813, 3.409, 14.499], [9.245, 5.349, 19.18], [7.487, 3.103, 22.34], [3.987, 1.631, 20.951], [5.538, 5.885, 15.412], [3.987, 6.88, 20.953], [7.485, 4.354, 20.756], [2.234, 4.398, 22.716], [7.409, 4.235, 18.542], [9.237, 5.767, 21.241], [7.325, 9.854, 18.513], [6.732, 0.218, 16.859], [5.855, 8.452, 15.794], [5.303, 10.353, 15.555], [4.177, 3.999, 18.729], [9.236, 4.396, 22.713], [6.548, 3.566, 16.421], [8.444, 3.584, 15.566], [5.738, 9.649, 22.713], [0.318, 4.335, 18.538], [0.543, 9.412, 18.642], [3.987, 3.102, 22.341], [1.297, 9.012, 14.615], [5.098, 2.014, 12.306], [8.49, 4.841, 12.088], [3.816, 0.513, 17.187], [1.179, 1.392, 16.848], [1.43, 3.247, 14.968], [0.516, 5.471, 16.912], [7.766, 5.648, 16.953], [1.079, 5.106, 14.024], [9.275, 9.18, 10.594], [7.803, 7.026, 9.705], [4.349, 7.626, 14.259]]}, "structure_after_r2SCAN": {"cell_angstrom": [10.5, 10.5, 28.0], "elements": "O O O O O Si O Si O O O O Si O Si O Si O Si O O O O Si O Si Si Si O Si O O O Si O Si Si O Si Si O O Si O O Si O Si O O O O O O O Si Si O O O O Si O O O O O O Si O O Si O O O O Hf O Hf Hf Hf Hf O O O O O O O Hf O O O O O O Hf O Hf Hf O O O O O O Hf O O O O Hf O Hf O O O Hf O Hf O O O O Hf O O O O O Hf Hf Hf O O Hf Hf O O Hf O Hf Hf Hf Ce O Ce O O O O O Ce O O Ce", "tags": "111010001010100110011111111010010001111111010010001100111010000001000010112111222221212221211121221211112122112121212222221122122212111112112112111111111111", "positions_angstrom": [[3.937, 2.114, 9.958], [2.45, 7.75, 9.964], [4.142, 6.636, 11.697], [7.817, 4.798, 8.0], [0.042, 3.518, 12.36], [1.522, 1.25, 6.25], [5.402, 3.393, 7.743], [4.64, 0.647, 6.381], [8.976, 6.864, 12.073], [2.52, 8.545, 5.43], [4.318, 4.89, 9.702], [1.077, 5.396, 6.73], [4.269, 0.608, 9.384], [9.558, 6.74, 7.962], [8.636, 4.002, 6.844], [9.392, 0.985, 9.205], [2.568, 7.23, 11.502], [3.071, 0.876, 6.136], [10.462, 2.067, 8.603], [2.568, 8.372, 12.647], [10.525, 7.421, 18.072], [2.393, 6.601, 15.081], [2.276, 2.073, 11.968], [5.949, 2.45, 13.572], [7.898, 0.764, 11.425], [2.533, 1.169, 17.611], [8.317, 7.923, 11.01], [1.106, 8.886, 6.147], [5.907, 8.199, 18.632], [4.436, 5.568, 5.748], [0.708, 10.421, 5.687], [0.682, 2.765, 9.891], [4.964, 9.688, 5.747], [10.241, 6.297, 6.542], [1.336, 2.779, 5.644], [0.739, 1.753, 15.17], [4.771, 5.196, 11.208], [10.496, 0.889, 11.567], [3.737, 2.549, 11.51], [9.254, 0.3, 10.686], [1.584, 6.073, 12.082], [9.264, 4.89, 10.088], [2.011, 4.146, 6.276], [1.159, 0.537, 14.22], [1.316, 8.785, 7.774], [4.153, 4.334, 8.228], [3.829, 4.094, 11.969], [5.995, 3.208, 6.219], [0.04, 7.7, 5.764], [4.352, 5.691, 7.369], [7.984, 8.001, 17.254], [4.026, 4.291, 16.677], [7.597, 3.036, 6.113], [9.241, 5.176, 5.875], [2.899, 10.26, 9.259], [0.73, 2.338, 11.467], [5.248, 4.192, 15.654], [9.753, 3.099, 7.585], [6.321, 0.984, 14.118], [5.626, 4.54, 5.354], [3.855, 8.33, 7.668], [4.02, 8.399, 6.039], [4.667, 7.1, 5.302], [5.421, 1.825, 5.615], [1.115, 1.322, 7.795], [5.172, 10.327, 10.435], [2.792, 3.655, 7.63], [5.012, 0.698, 7.965], [2.661, 8.774, 8.691], [3.067, 4.83, 5.234], [7.031, 8.562, 11.702], [8.626, 5.834, 8.93], [4.054, 7.356, 17.244], [5.867, 2.861, 18.762], [2.273, 1.789, 22.597], [6.31, 5.054, 11.584], [6.168, 6.904, 17.096], [2.346, 8.134, 18.937], [7.522, 8.187, 22.17], [2.271, 5.601, 21.074], [0.522, 8.188, 22.172], [0.522, 2.936, 22.172], [7.523, 6.714, 20.782], [7.337, 3.291, 13.601], [0.522, 9.438, 20.587], [1.434, 8.902, 16.669], [0.523, 1.465, 20.782], [5.773, 7.042, 22.596], [0.523, 4.188, 20.589], [9.407, 6.716, 16.574], [9.27, 9.481, 22.543], [5.24, 9.361, 13.462], [2.589, 2.628, 18.317], [9.159, 3.22, 17.497], [9.271, 1.789, 22.596], [9.635, 1.949, 15.127], [4.023, 8.187, 22.173], [7.521, 1.464, 20.782], [6.253, 10.316, 12.024], [5.771, 5.6, 21.074], [3.465, 9.162, 15.083], [2.206, 0.161, 18.877], [5.82, 5.425, 18.719], [10.226, 7.474, 14.969], [2.272, 7.04, 22.598], [9.313, 10.306, 18.834], [5.771, 0.351, 21.071], [9.272, 7.04, 22.597], [5.635, 0.074, 19.061], [2.201, 5.296, 18.819], [4.02, 4.186, 20.591], [2.118, 6.84, 17.324], [7.522, 9.438, 20.586], [4.118, 9.145, 18.529], [4.02, 9.437, 20.588], [9.347, 4.917, 14.473], [2.27, 9.482, 22.546], [2.271, 0.352, 21.072], [0.522, 6.715, 20.783], [9.272, 0.352, 21.071], [5.772, 1.791, 22.596], [5.771, 4.232, 22.548], [4.815, 3.244, 14.409], [9.288, 5.209, 19.006], [7.522, 2.936, 22.172], [4.022, 1.464, 20.783], [5.579, 5.729, 15.262], [4.022, 6.713, 20.786], [7.52, 4.188, 20.589], [2.269, 4.231, 22.549], [7.436, 4.062, 18.411], [9.272, 5.601, 21.073], [7.364, 9.694, 18.337], [6.785, 0.047, 16.684], [5.892, 8.296, 15.622], [5.32, 10.219, 15.417], [4.219, 3.83, 18.585], [9.271, 4.23, 22.545], [6.553, 3.406, 16.294], [8.456, 3.455, 15.454], [5.772, 9.482, 22.545], [0.354, 4.174, 18.385], [0.574, 9.265, 18.486], [4.022, 2.936, 22.173], [1.328, 8.942, 14.493], [5.131, 1.948, 12.214], [8.508, 4.805, 12.045], [3.856, 0.41, 17.0], [1.189, 1.274, 16.706], [1.479, 3.173, 14.871], [0.555, 5.304, 16.75], [7.794, 5.46, 16.802], [1.067, 5.085, 14.007], [9.326, 9.163, 10.613], [7.829, 7.014, 9.735], [4.394, 7.493, 14.135]]}, "run_times": ["melt and quench of 2 cells with the learned potential PET-MAD, 64 runs (156 atoms): 2,606 to 5,207 s each on 4 vCPUs (AMD EPYC, Intel Xeon).", "r²SCAN relaxation, 128 runs (156 atoms): 310 to 4,120 s each on 16 vCPUs (AMD EPYC, Intel Xeon).", "HSE06 single point, 4 runs (156 atoms): 414 to 1,351 s each on 16 vCPUs (AMD EPYC)."]}